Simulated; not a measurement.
{"title": "First ligand exchange, on α-cristobalite SiO₂(101) with 4.9 single silanols per nm²: SiH₂(NHtBu)₂ binds at O–H and loses H as H₂", "sort": "first ligand exchange", "process": "Steps of this sort occur in a precursor's half-cycle of atomic layer deposition. These molecules and this surface are one of many combinations that were calculated for comparison, and need not be a working process.", "equation": "O–H* + SiH₂(NHtBu)₂ → O–SiH(NHtBu)₂* + H₂", "notation": "A star marks what is bound to the surface. NHtBu is tert-butylamido.", "surface": "α-cristobalite SiO₂(101) with 4.9 single silanols per nm²", "molecules": ["SiH₂(NHtBu)₂, bis(tert-butylamino)silane (BTBAS)", "H₂, hydrogen"], "series": [{"series": "on several surfaces: SiH₂(NHtBu)₂ binds at X–H and loses H as H₂", "what_changes": "the surface", "here": "α-cristobalite SiO₂(101) with 4.9 single silanols per nm²"}, {"series": "on α-cristobalite SiO₂(101) with 4.9 single silanols per nm²: a precursor of Si binds at O–H and loses H as H₂", "what_changes": "the rest of the precursor", "here": "SiH₂(NHtBu)₂"}, {"series": "on α-cristobalite SiO₂(101) with 4.9 single silanols per nm²: SiH₂(NHtBu)₂ binds at O–H and loses L as HL", "what_changes": "which ligand L reacts", "here": "H"}], "method": {"slab": "The slab was cut from the bulk crystal, with two sheets of tetrahedra. Its lowest layers are held at the bulk's places, and their cut bonds are capped with H. Its top was annealed with the learned potential PET-MAD-S 1.6, and r²SCAN+rVV10 then chose among several forms. The cell has r²SCAN+rVV10's own lattice constants. For this record DFT relaxed all but the 40 held atoms of the slab's 112 (Si₃₂H₁₆O₆₄), in a periodic cell of 12.86 by 12.86 Å at 99° (1.63 nm²) that is 27.5 Å high. Any DFT that went into making the slab beforehand, as for its lattice constants, was done in our DFT code, another plane-wave PAW code.", "dft": "Plane-wave PAW DFT in VASP 6.6.1, with a cutoff of 500 eV, the Γ point alone, Gaussian smearing of 0.01 eV and a dipole correction. Each gas is one molecule in a box, at the same cutoff. The PAW datasets are VASP's C_GW_new, H_GW, N_GW_new, O_GW_new and Si, whose projectors are applied in real space on slabs. Structures were converged on r²SCAN+rVV10's own forces, to 0.03 eV/Å unless a doubt says otherwise, by our optimiser, in which a learned potential only chooses the next point. Each energy is then a single point from a fresh start, with its total moment held at a whole number. Where a closed shell on a slab had orbitals that polarise easily, or a narrow gap, a start with opposed moments was tried too, and a triplet if that won, if the gap was narrow or, in r²SCAN+rVV10, if one atom had filled and empty levels close together. A molecule with a small gap was tried at other total moments. Other methods began from r²SCAN+rVV10's moments, and on a slab kept an open shell's total. The lowest state is given, and that search can miss a lower one. The values in HSE06-D3(BJ), rev-vdW-DF2 and RPBE are such single points on r²SCAN+rVV10's structures, and not those methods' own minima or saddles. RPBE has no dispersion term, so can put a state that dispersion binds, as it does a large adsorbed molecule, far too high. Short launches in RPBE start each run, seed its spins, and print the charges of r²SCAN+rVV10's orbitals, which they then hold still. Their energies and forces, of which VASP can warn, aren't used.", "search": "Paths were searched with the potential PET-MAD (PET-MAD-S 1.6, learned from r²SCAN without spin), with D3(BJ) added. From 8 choices of reacting atoms it relaxed 224 poses with the bonds half made, tried to climb from 32 of them to saddles, and drove the bonds from 20 other starts, and found 51 paths, repeats included. The choices were of these sorts: at an OH bonded to one Si, with that group's own hydrogen; at an OH bonded to one Si, whose proton is passed on by an OH bonded to one Si. A second learned potential made 191 further searches for saddles and relaxed 200 poses of the adsorbed gas. 9 of the lowest paths were then tried in DFT. The record gives one that runs downhill from the gas if there is one, and otherwise the lowest, preferring those without side reactions. Each saddle has a negative curvature in DFT, and was followed down on both sides. A lower path, or another reaction altogether, may exist. Any barrier between the gas and the path's start wasn't searched for in DFT.", "clusters": "A value “on a cluster” is the slab's in HSE06-D3(BJ), plus the named method's less HSE06-D3(BJ)'s on C8H26N2OSi2, which is cut from each structure around the reacting atoms, with H on its 3 cut bonds. A gas is its own cluster. Those runs are PySCF's, all-electron and scalar-relativistic (X2C), with density fitting and no counterpoise correction. The functionals are in x2c-TZVPPall with added diffuse functions, and the VV10 and rVV10 terms are evaluated on densities that were converged without them. Whatever the cluster leaves out, such as most of a molecule's binding by dispersion, stays the hybrid's. As a test of the cut, the change from r²SCAN+rVV10 to HSE06-D3(BJ) in the barrier differs by 0.03 eV between cluster and slab, or 2% of that value. In six other cases, ωB97M-V's values on a cluster lay a mean 0.07 eV (6%) from its values on the whole slab in our DFT code, mostly binding more, and 0.19 eV (25%) for one adsorption.", "zero_point_terms": "They are harmonic, from the vibrations of 10 atoms at and around the reacting bonds, with all the others held. Each is for r²SCAN+rVV10's own states, and needn't suit a method whose value is between others. None is given for a value whose free molecule isn't wholly among those atoms. DFT's are from central differences of 0.03 Å, which soften the turning of an X–H, so that a free H₂'s or HF's reads up to about 200i cm⁻¹. "}, "known_errors": ["This sort of step missed our check against measurements. Against 4 measured apparent activation energies, of silanes with silica's OH and of water with Al–CH₃, with zero-point terms added, r²SCAN+rVV10 was off by 0.27 eV on average (31% of their mean size), and too low in 2. On the same structures the error was 0.26 eV (30%) in HSE06-D3(BJ), 0.28 eV (33%) in rev-vdW-DF2, 0.48 eV (56%) in RPBE. Of 5 differences over 0.3 eV between those cases, r²SCAN+rVV10 had the right sign in 3, and was off by 0.45 eV (55%) on average. One reference was measured in supercritical CO₂, and one is our slope through two measured rates. No barrier of a metal precursor, or on a nitride, was checked. As a rough test of energies, one molecule's ligand exchanges in r²SCAN+rVV10 released this share of a whole cycle's measured heat, which includes the film's condensation: 72% for Al₂O₃. These checks, and any counts of repeated searches, are from calculations in our DFT code, another code. On our DFT code's structures for 81 cases, VASP's barriers and energies differed from that code's by a mean 0.016 eV in r²SCAN+rVV10 (1.4% of their mean size), by 0.009 eV or less in HSE06-D3(BJ) and RPBE (under 1%), and by 0.031 eV in rev-vdW-DF2 (3%). In the 38 quickest of 64 cases that were repeated whole, r²SCAN+rVV10's values differed by a median 0.013 eV (1%). But three of those searches ended with another path or site, and had values up to fourfold, or 1.5 eV, apart.", "In 97 random steps of this kind, searched with one potential, a second search with twice the tries found a path more than 0.1 eV lower, or one with no barrier, in 16, where barriers averaged 0.9 eV. Three slower ones hadn't ended, and neither search can find a mechanism that wasn't among its routes.", "In our DFT code, a finer k-mesh moved barriers and reaction energies by under 0.01 eV on average (under 1%), and by 0.17 eV at most.", "Energies are electronic ones, extrapolated to no smearing, with no zero-point, thermal or entropy terms and no spin–orbit coupling. They hold for this slab and coverage, and the slab's size wasn't varied for this case."], "reacting_bonds": {"site_and_mechanism": "at an OH bonded to one Si, with that group's own hydrogen", "bonds_to_form": ["H102–H114", "Si113–O98"], "bonds_to_break": ["O98–H102", "Si113–H114"]}, "outcome": "One saddle was found on the path.", "values": [{"quantity": "barrier", "definition": "The energy of the saddle less that of the adsorbed complex. The path itself starts 0.31 eV above the latter, and no barrier between those two was calculated.", "eV": {"r²SCAN+rVV10": 1.51, "HSE06-D3(BJ)": 1.55, "rev-vdW-DF2": 1.47, "RPBE": 1.57, "ωB97M-V on a cluster": 1.61}, "agreement": "The slab's 3 methods with dispersion span 0.08 eV, or 5% of r²SCAN+rVV10's value.", "zero_point_term_to_add_eV": {"r²SCAN+rVV10": -0.09}}, {"quantity": "saddle's energy from the gas", "definition": "The energy of the saddle less that of the reactants apart. It's negative where the saddle lies below the gas's level.", "eV": {"r²SCAN+rVV10": 0.28, "HSE06-D3(BJ)": 0.31, "rev-vdW-DF2": 0.32, "RPBE": 1.68, "ωB97M-V on a cluster": 0.4}, "agreement": "The slab's 3 methods with dispersion agree on the sign, and span 0.04 eV, or 14% of r²SCAN+rVV10's value. RPBE, without dispersion, has the same sign as r²SCAN+rVV10."}, {"quantity": "reverse barrier", "definition": "The energy of the saddle less that of the path's end.", "eV": {"r²SCAN+rVV10": 2.42, "HSE06-D3(BJ)": 2.45, "rev-vdW-DF2": 2.36, "RPBE": 2.51, "ωB97M-V on a cluster": 2.6}, "agreement": "The slab's 3 methods with dispersion span 0.09 eV, or 4% of r²SCAN+rVV10's value.", "zero_point_term_to_add_eV": {"r²SCAN+rVV10": 0.07}}, {"quantity": "largest rise", "definition": "Each method's own largest rise from one state to a later one, between the reactants and the products, among the states that it calculated. In r²SCAN+rVV10 it's from the adsorbed complex to the saddle.", "eV": {"r²SCAN+rVV10": 1.51, "HSE06-D3(BJ)": 1.55, "rev-vdW-DF2": 1.47, "RPBE": 1.68, "ωB97M-V on a cluster": 1.61}, "agreement": "The slab's 3 methods with dispersion span 0.08 eV, or 5% of r²SCAN+rVV10's value.", "zero_point_term_to_add_eV": {"r²SCAN+rVV10": -0.09}}, {"quantity": "adsorption energy", "definition": "The energy of the adsorbed complex less that of the reactants apart. It's negative where the gas binds, before it reacts. Only places near the reacting sites were searched.", "eV": {"r²SCAN+rVV10": -1.23, "HSE06-D3(BJ)": -1.24, "rev-vdW-DF2": -1.16, "RPBE": 0.12, "ωB97M-V on a cluster": -1.21}, "agreement": "The slab's 3 methods with dispersion agree on the sign, and span 0.08 eV, or 7% of r²SCAN+rVV10's value. RPBE, without dispersion, has the opposite sign to r²SCAN+rVV10."}, {"quantity": "reaction energy", "definition": "The energy of the products apart less that of the reactants apart. It's negative where the step releases energy. The surface after was relaxed from this path's end, and may not be in its lowest form.", "eV": {"r²SCAN+rVV10": -2.1, "HSE06-D3(BJ)": -2.07, "rev-vdW-DF2": -1.99, "RPBE": -0.86, "ωB97M-V on a cluster": -2.14}, "agreement": "The slab's 3 methods with dispersion agree on the sign, and span 0.11 eV, or 5% of r²SCAN+rVV10's value. RPBE, without dispersion, has the same sign as r²SCAN+rVV10."}, {"quantity": "reaction energy before anything leaves", "definition": "The energy of the path's end less that of the reactants apart.", "eV": {"r²SCAN+rVV10": -2.14, "HSE06-D3(BJ)": -2.14, "rev-vdW-DF2": -2.04, "RPBE": -0.83, "ωB97M-V on a cluster": -2.2}, "agreement": "The slab's 3 methods with dispersion agree on the sign, and span 0.10 eV, or 5% of r²SCAN+rVV10's value. RPBE, without dispersion, has the same sign as r²SCAN+rVV10."}, {"quantity": "desorption energy of what leaves", "definition": "The energy of the products apart less that of the path's end. It includes the surface's relaxation afterwards, and no barrier to it was searched for.", "eV": {"r²SCAN+rVV10": 0.05, "HSE06-D3(BJ)": 0.07, "rev-vdW-DF2": 0.05, "RPBE": -0.03, "ωB97M-V on a cluster": 0.06}, "agreement": "The slab's 3 methods with dispersion agree on the sign, and span 0.02 eV.", "zero_point_term_to_add_eV": {"r²SCAN+rVV10": -0.05}}], "rate_constants": {"about": "log₁₀ of rates in s⁻¹ over one saddle at one site, by harmonic transition-state theory. Each takes its method's energies, and r²SCAN+rVV10's quantum vibrations of the atoms that the zero-point terms cover, with those under 50 cm⁻¹ raised to that. The spread is that of the methods with dispersion. It isn't the whole error, since tunnelling, other paths, anharmonic motion and the other atoms' entropy are left out. None is given where a barrier is too low for the theory, or from a molecule that the method binds by under 3kT. They haven't been checked against measurements, and aren't rates of growth or etching.", "tables": [{"of": "From the adsorbed complex over the saddle. The molecule can desorb instead, so this doesn't rank gases by how readily they react.", "rates": [{"celsius": 100, "log10_per_second": {"r²SCAN+rVV10": -6.6, "HSE06-D3(BJ)": -7.2, "rev-vdW-DF2": -6.1, "RPBE": null, "ωB97M-V on a cluster": -8.0}, "spread_in_decades": 1.9}, {"celsius": 200, "log10_per_second": {"r²SCAN+rVV10": -2.5, "HSE06-D3(BJ)": -3.0, "rev-vdW-DF2": -2.1, "RPBE": null, "ωB97M-V on a cluster": -3.6}, "spread_in_decades": 1.5}, {"celsius": 300, "log10_per_second": {"r²SCAN+rVV10": 0.1, "HSE06-D3(BJ)": -0.2, "rev-vdW-DF2": 0.5, "RPBE": null, "ωB97M-V on a cluster": -0.7}, "spread_in_decades": 1.2}, {"celsius": 400, "log10_per_second": {"r²SCAN+rVV10": 2.0, "HSE06-D3(BJ)": 1.7, "rev-vdW-DF2": 2.3, "RPBE": null, "ωB97M-V on a cluster": 1.3}, "spread_in_decades": 1.0}]}]}, "notes": ["A separate search over sites and conformers found no product of this equation alone that lies more than 0.05 eV below this path's.", "HSE06-D3(BJ)'s exact exchange is on VASP's coarser grid (PRECFOCK = Fast). "], "states": {"about": "All of these are r²SCAN+rVV10's, unless a key names another method. An atom's number is its place in the cell, and a bonded neighbour is any atom within about 1.3 times the sum of the covalent radii, which at a saddle can be a mere contact. Energies count from the surface before the step, with any arriving gas far away. An imaginary wavenumber is from DFT's curvature along a direction that the optimiser's model gave, so its size is roughly a lower limit. Stiff vibrations are the harmonic ones above 1300 cm⁻¹, of the atoms around the reacting bonds alone. A slab's gap and edges are those of the whole thin slab at its k-points, surface states and underside included, so they aren't the material's own. Where a molecule has no bound empty level, its LUMO is a state of its box. The dipole is the whole cell's, and is positive where its positive end is on top. Bader's charges are from VASP's smooth valence density, in basins that critic2 found, and in tests lay up to 0.23 e from those of our DFT code (about 6% of Si's, and 10% of H's). ", "in_order": [{"state": "the surface before the step", "is": "a minimum", "lengths_Å": {"O98–H102": 0.97}, "stiff_vibrations_per_cm": [3706], "bonded_neighbours_Å": {"O98": "H102 0.97, Si74 1.63", "H102": "O98 0.97"}, "bader_charges_e": {"O98": -1.5, "H102": 0.7}, "gap_eV": {"r²SCAN+rVV10": 6.71, "HSE06-D3(BJ)": 7.75}, "band_edges_from_the_vacuum_eV": {"r²SCAN+rVV10": {"highest_filled": -8.31, "lowest_empty": -1.6}, "HSE06-D3(BJ)": {"highest_filled": -9.2, "lowest_empty": -1.44}}, "dipole_e_Å": -0.1}, {"state": "the arriving gas", "is": "a molecule of SiC₈H₂₂N₂", "lengths_Å": {"Si113–H114": 1.48}, "stiff_vibrations_per_cm": [1340, 1345, 2179, 2208, 3523, 3541], "bonded_neighbours_Å": {"Si113": "H114 1.48, H115 1.49, N120 1.71, N135 1.72", "H114": "Si113 1.48"}, "bader_charges_e": {"Si113": 2.87, "H114": -0.67}, "homo_lumo_gap_eV": {"r²SCAN+rVV10": 5.12, "HSE06-D3(BJ)": 5.51}}, {"state": "the adsorbed complex", "is": "a minimum off the path, the lowest that was found with the gas whole, which may lie at another site", "energy_eV": -1.23, "lengths_Å": {"Si113–H114": 1.48, "N120–H110": 1.69, "N135–H102": 1.73}, "stiff_vibrations_per_cm": [1304, 1329, 2219, 2222, 2973, 3405, 3473], "bonded_neighbours_Å": {"H102": "O98 1.00", "H110": "O106 1.02", "Si113": "H115 1.48, H114 1.48, N135 1.75, N120 1.75", "H114": "Si113 1.48", "N120": "H130 1.02, C117 1.51, Si113 1.75", "N135": "H145 1.02, C132 1.50, Si113 1.75"}, "bader_charges_e": {"H102": 0.67, "H110": 0.66, "Si113": 2.84, "H114": -0.66, "N120": -1.54, "N135": -1.55, "sum over the atoms from the gas": 0.16}, "gap_eV": {"r²SCAN+rVV10": 5.35, "HSE06-D3(BJ)": 6.14}, "dipole_e_Å": 0.41}, {"state": "the path's start", "is": "a minimum", "energy_eV": -0.92, "lengths_Å": {"H102–H114": 1.95, "Si113–O98": 3.05, "O98–H102": 0.97, "Si113–H114": 1.5}}, {"state": "the saddle", "is": "a saddle", "energy_eV": 0.28, "lengths_Å": {"H102–H114": 0.96, "Si113–O98": 2.04, "O98–H102": 1.29, "Si113–H114": 1.7}, "angles_deg": {"O98–H102–H114": 149, "Si113–H114–H102": 80, "H102–O98–Si113": 61, "H114–Si113–O98": 70}, "imaginary_wavenumber_per_cm": 1021, "stiff_vibrations_per_cm": [1338, 1347, 1761, 2125, 2189, 3476, 3562], "bonded_neighbours_Å": {"O98": "Si74 1.61, Si113 2.04", "H102": "H114 0.96, Si113 1.80", "Si113": "H115 1.49, H114 1.70, H102 1.80, N135 1.69, N120 1.74, O98 2.04", "H114": "H102 0.96, Si113 1.70"}, "bader_charges_e": {"O98": -1.52, "H102": 0.39, "Si113": 2.95, "H114": -0.48}, "gap_eV": {"r²SCAN+rVV10": 4.77, "HSE06-D3(BJ)": 5.62}, "dipole_e_Å": 0.2}, {"state": "the path's end", "is": "a minimum", "energy_eV": -2.14, "lengths_Å": {"H102–H114": 0.75, "Si113–O98": 1.64, "O98–H102": 4.44, "Si113–H114": 4.0}, "stiff_vibrations_per_cm": [1337, 1368, 2245, 3425, 3542, 4346], "bonded_neighbours_Å": {"O98": "Si74 1.60, Si113 1.64", "H102": "H114 0.75", "Si113": "H115 1.48, O98 1.64, N135 1.69, N120 1.74", "H114": "H102 0.75"}, "bader_charges_e": {"O98": -1.65, "H102": 0.0, "Si113": 3.01, "H114": 0.01}, "gap_eV": {"r²SCAN+rVV10": 4.72, "HSE06-D3(BJ)": 5.58}, "dipole_e_Å": 0.3}, {"state": "the surface after the step", "is": "a minimum", "lengths_Å": {"Si113–O98": 1.63}, "stiff_vibrations_per_cm": [1337, 1367, 2232, 3426, 3542], "bonded_neighbours_Å": {"O98": "Si74 1.60, Si113 1.63", "Si113": "H115 1.48, O98 1.63, N135 1.69, N120 1.74"}, "bader_charges_e": {"O98": -1.65, "Si113": 3.01}, "gap_eV": {"r²SCAN+rVV10": 4.72, "HSE06-D3(BJ)": 5.56}, "band_edges_from_the_vacuum_eV": {"r²SCAN+rVV10": {"highest_filled": -5.87, "lowest_empty": -1.15}, "HSE06-D3(BJ)": {"highest_filled": -6.57, "lowest_empty": -1.01}}, "dipole_e_Å": 0.3}, {"state": "the leaving gas", "is": "a molecule of H₂", "lengths_Å": {"H102–H114": 0.74}, "stiff_vibrations_per_cm": [4374], "bonded_neighbours_Å": {"H102": "H114 0.74", "H114": "H102 0.74"}, "bader_charges_e": {"H102": 0.03, "H114": -0.03}, "homo_lumo_gap_eV": {"r²SCAN+rVV10": 10.87, "HSE06-D3(BJ)": 11.46}}]}, "structures": {"about": "Positions in Å of the reacting groups and the atoms that hold them, with the vacuum along +z. The slab is periodic in its plane, so two bonded atoms may be printed a cell apart. The minima and saddles are r²SCAN+rVV10's.", "the path's start": "Si74 1.18 10.58 12.35; O98 1.33 11.23 13.83; H102 1.43 10.62 14.58; Si113 1.40 12.23 16.71; H114 1.95 10.86 16.44; H115 1.45 12.42 18.18; C116 4.24 13.60 17.61; C117 3.32 14.32 16.61; C118 4.18 15.05 15.59; C119 2.40 15.30 17.33; N120 2.47 13.34 15.87; H121 4.90 14.31 18.10; H122 3.66 13.08 18.38; H123 4.85 12.86 17.09; H124 3.57 15.58 14.85; H125 4.81 15.80 16.09; H126 4.85 14.36 15.07; H127 3.00 16.04 17.88; H128 1.76 14.79 18.06; H129 1.77 15.83 16.62; H130 3.07 12.81 15.23; C131 -1.16 10.46 17.43; C132 -1.40 11.90 16.95; C133 -1.68 12.80 18.15; C134 -2.60 11.91 16.01; N135 -0.23 12.42 16.21; H136 -0.31 10.41 18.12; H137 -2.04 10.07 17.95; H138 -0.95 9.80 16.58; H139 -0.82 12.83 18.83; H140 -1.87 13.82 17.81; H141 -2.55 12.45 18.71; H142 -2.41 11.28 15.14; H143 -2.81 12.93 15.67; H144 -3.49 11.53 16.52; H145 -0.36 12.39 15.21", "the saddle": "Si74 1.17 10.61 12.42; O98 1.35 11.14 13.93; H102 1.71 10.35 14.89; Si113 1.07 11.73 15.86; H114 1.80 10.19 15.83; H115 1.10 11.60 17.34; C116 3.88 12.72 17.39; C117 3.03 13.69 16.56; C118 3.96 14.66 15.82; C119 2.07 14.47 17.45; N120 2.25 12.96 15.51; H121 4.48 13.27 18.11; H122 3.25 12.02 17.94; H123 4.55 12.15 16.74; H124 3.39 15.36 15.20; H125 4.54 15.24 16.55; H126 4.66 14.12 15.18; H127 2.63 15.05 18.18; H128 1.39 13.80 17.99; H129 1.47 15.16 16.85; H130 2.87 12.66 14.76; C131 -1.67 10.32 17.20; C132 -1.69 11.72 16.57; C133 -1.57 12.80 17.65; C134 -3.02 11.91 15.83; N135 -0.60 11.85 15.57; H136 -0.73 10.15 17.73; H137 -2.49 10.21 17.92; H138 -1.79 9.56 16.43; H139 -0.66 12.67 18.24; H140 -1.54 13.79 17.19; H141 -2.42 12.75 18.33; H142 -3.13 11.17 15.04; H143 -3.08 12.91 15.40; H144 -3.85 11.78 16.53; H145 -0.93 11.82 14.62", "the path's end": "Si74 1.17 10.60 12.38; O98 1.32 11.20 13.86; H102 4.41 9.04 16.21; Si113 1.24 11.57 15.45; H114 4.51 9.62 16.67; H115 1.77 10.39 16.17; C116 3.64 12.64 17.54; C117 2.83 13.64 16.72; C118 3.74 14.76 16.23; C119 1.69 14.21 17.56; N120 2.27 12.98 15.50; H121 4.10 13.13 18.40; H122 3.01 11.82 17.91; H123 4.44 12.21 16.93; H124 3.18 15.49 15.64; H125 4.20 15.28 17.07; H126 4.55 14.36 15.61; H127 2.11 14.75 18.41; H128 1.04 13.42 17.94; H129 1.09 14.91 16.97; H130 3.04 12.79 14.86; C131 -1.20 9.69 15.95; C132 -1.39 11.11 16.49; C133 -1.38 11.08 18.03; C134 -2.71 11.67 15.99; N135 -0.29 11.98 16.01; H136 -0.28 9.23 16.34; H137 -2.04 9.06 16.26; H138 -1.16 9.69 14.86; H139 -0.43 10.69 18.40; H140 -1.51 12.10 18.42; H141 -2.19 10.46 18.41; H142 -2.74 11.68 14.90; H143 -2.86 12.70 16.35; H144 -3.55 11.06 16.35; H145 -0.54 12.96 16.04"}, "run_times": ["search for the step's paths with the learned potential PET-MAD and D3(BJ) (145 atoms): 5,757 s on 16 vCPUs (AMD EPYC).", "first guesses at the step's saddles with the learned potential PET-MAD and D3(BJ) (145 atoms): 706 s on 16 vCPUs (AMD EPYC).", "searches for saddles and their ends with a learned potential, and not DFT, 3 runs (145 atoms): 71 to 292 s each on one shared H100.", "relaxations with a learned potential, and not DFT, 2 runs (143 to 145 atoms): 45 to 50 s each on one shared H100.", "checks of the proposed structures with the learned potential PET-MAD and D3(BJ), 2 runs (145 atoms): 64 to 383 s each on 8 vCPUs (AMD EPYC).", "search for the lowest product with the learned potential PET-MAD and D3(BJ) (145 atoms): 1,245 s on 16 vCPUs (AMD EPYC).", "single points of a molecule or a capped cluster in HSE06-D3(BJ), ωB97M-V, r²SCAN+rVV10, in a triple-zeta basis, in PySCF, 2 runs (2 to 6 atoms): 4 to 32 s each on 8 vCPUs (Intel Xeon).", "single points of a molecule or a capped cluster in HSE06-D3(BJ), ωB97M-V, r²SCAN+rVV10, in a triple-zeta basis, in PySCF, 5 runs (33 to 39 atoms): 200 to 425 s each on 16 vCPUs (AMD EPYC, Intel Xeon)."]}